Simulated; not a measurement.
{"formula": "Sc6Pd2Si", "space_group": "P-62m", "property": "magnetic ground state among collinear orders", "method": {"name": "r²SCAN", "program": "dft", "known_error": "On metals with no moment on V to Ni or in an f shell in our tests, it told rightly whether a magnet has a net moment or is an antiferromagnet in 4 of 7, gave moments to 7 of 18 that have no magnetic order, and made weak magnets' moments several times too large. Its competing phases and elements may have used any of our builds. Put on one zero, their energies agreed within 0.13 meV per atom in nine of ten, but about one magnetic run in fifty ended in another state."}, "notes": ["The moments are spins alone, and a site's is that within a sphere whose radius is about 0.4 of its atom's shortest bond.", "A label such as Sc2 counts that element's sites, in the structure's order.", "r²SCAN can give a metal moments that are too large, or that the real one lacks, and can choose the wrong order."], "caution": "Some of these results are doubtful; see the notes after them.", "values": {"magnetic_order": "antiferromagnetic", "kind_of_order_is_decided_in_this_method": true, "net_moment_μB_per_formula_unit": 0.0, "site_moments_μB": {"Sc2": [0.3, -0.3], "Si": [0.04, -0.04]}, "list_of_orders": [{"order": "the ground state's order (spins opposed in all of the Sc2–Sc2 pairs at 4.12 Å)", "energy_meV_per_magnetic_atom": -5.6}, {"order": "parallel spins (0.2 μB on Sc)", "energy_meV_per_magnetic_atom": 0}, {"order": "spins opposed in none of the Sc2–Sc2 pairs at 4.12 Å and 2/3 of the Sc1–Sc1 pairs at 4.70 Å", "energy_meV_per_magnetic_atom": 17.6}]}, "structure": {"cell": {"a": 7.228, "c": 4.086}, "sites": [["Sc", "3f", 0.2588, 0, 0], ["Sc", "3g", 0.6002, 0, 0.5], ["Pd", "2c", "1/3", "2/3", 0], ["Si", "1b", 0, 0, 0.5]], "relaxed_in": "r²SCAN", "starting_structure": "a calculated one from the Open Quantum Materials Database"}, "ground_state": {"method": "r²SCAN", "program": "dft", "energy_above_hull_meV_per_atom": 92}, "notes_on_the_results": {"notes": ["By their coarse meshes of k-points, the list's energies can be several meV off.", "Spins are parallel out to 3.83 Å, and opposed in all of the Sc2–Sc2 pairs at 4.09 Å and in none at 5.01 Å. The spins form alternating (001) layers, 4.1 Å apart.", "This is the lowest state found from 14 collinear starts. The list's distances and energies, per magnetic atom, are from rougher runs with fewer k-points, on the structure relaxed from parallel spins. With the two compared states relaxed and with the full k-points, this state lies 7.2 meV per magnetic atom below parallel spins. The list leaves out the state without moments, which lies at +31. The atoms that count as magnetic here are half of the Sc."]}}